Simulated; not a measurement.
{"formula": "Hg3Tl2S2", "space_group": "Cmmm", "property": "refractive index and optical absorption", "method": {"name": "r²SCAN+rVV10 by independent particles, moved to HSE06's gap, without excitons, local fields, phonons or spin–orbit coupling", "program": "dft", "known_error": "In our tests on 54 crystals with direct gaps over 1.2 eV, it missed the refractive index measured below the gap by 3% on average, while Abbe numbers were about a quarter too high, and absorption near the edge was often only half the measured."}, "notes": ["If p, d or f levels of Hg and Tl form a band edge, spin–orbit coupling mixes them, which can brighten a weak or forbidden transition, though not one that parity forbids, and can shrink the spread between polarisations.", "Coordinates of k are in the reciprocal axes of the conventional cell."], "caution": "Some of these results are doubtful; see the notes after them.", "structure": {"cell": {"a": 3.916, "b": 28.107, "c": 3.834}, "sites": [["Hg", "2a", 0, 0, 0], ["Hg", "4i", 0, 0.2066, 0], ["Tl", "4j", 0, 0.3732, 0.5], ["S", "4i", 0, 0.0823, 0]], "relaxed_in": "r²SCAN+rVV10", "starting_structure": "a calculated one from the Alexandria database"}, "values": {"refractive_index_at_long_wavelengths": 3.17, "electronic_permittivity": 10.1, "refractive_index_at_589_nm": 4.37, "refractive_index_at_589_nm_by_polarisation": {"along a": 4.25, "along b": 5.1, "along c": 3.7}, "birefringence_at_long_wavelengths": 0.571, "birefringence_at_589_nm": 1.409, "abbe_number": null, "onset_of_direct_absorption_at_1_per_μm_eV": 1.72, "onset_above_band_gap_eV": 1.07, "onset_of_direct_absorption_at_10_per_μm_eV": 2.04, "direct_absorption_at_589_nm_per_μm": 16, "efficiency_of_an_ideal_solar_cell_0.5_μm_thick_by_direct_absorption_percent": 9.7}, "ground_state": {"method": "r²SCAN+rVV10", "program": "dft", "energy_above_hull_meV_per_atom": 96, "magnetic_order": "none"}, "notes_on_the_results": {"notes": ["Every transition is moved up by 0.20 eV, which makes the least direct gap 1.09 eV, as in HSE06. The band gap in HSE06 is 0.65 eV, and without phonons nothing is absorbed between the two.", "The transition across r²SCAN+rVV10's least direct gap, at a point near k = (0, 0, 0.32), is weak: its Kane energy 2|p|²/m is 0.39 eV, as a mean over polarisations (0.00 along a, 1.2 along b and 0.00 along c). The first transition at that point whose mean Kane energy is 1 eV or more lies 1.09 eV higher.", "Direct absorption that is under 1 per μm, but can still matter in a thick piece, begins at the least direct gap of 1.09 eV.", "Some polarisation reaches 1 per μm at 1.17 eV, and at 1.88 eV all of them do, a spread of 0.71 eV. By axis, it is first reached at 1.83 eV along a, 1.17 eV along b and 1.88 eV along c.", "Up to 8 eV, the mean ε₂, smoothed by 0.1 eV, has a peak of 17 at 2.8 eV.", "Light of 589 nm lies above the direct gap, so the index there is the real part of a complex one, which we haven't tested and which can change fast with the wavelength. The mean index rises by 0.2203 from 656 to 486 nm, for an Abbe number of 15.3, which doesn't count, since the crystal absorbs at or near those wavelengths.", "Sunlight (AM1.5G) offers 61.1 mA/cm² above the band gap of 0.65 eV, of which a film 500 nm thick on a mirror, with no reflection at its front, absorbs 29.7 by direct transitions. With only the radiative loss of a perfect absorber with that gap, a film's efficiency would be 9.7%. With so indirect a gap a real film also absorbs with a phonon's help, as silicon does, and could be far more efficient.", "Spin–orbit coupling, which is left out, narrows the least direct gap by 0.07 eV, and may move the onsets by as much.", "The onsets share the error of HSE06's gap. In our tests on 27 semiconductors to which it gave under 1 eV, HSE06 missed the measured gap by 0.2 eV on average.", "The remaining notes are on the crystal's structure and ground state.", "In r²SCAN+rVV10, a gap as narrow as this crystal's is often half the real one, or less."]}, "run_times": {"this_property": ["HSE06 single point with band energies (7 atoms, 100 k-points, bands at 10 k-points): 38 s on 16 vCPUs (Intel Xeon).", "r²SCAN+rVV10 single point with independent-particle optics (7 atoms, 160 k-points, 80-point k-mesh for the optics, 87 bands, k·p interpolation between the k-points): 76 s on 4 vCPUs (Intel Xeon).", "r²SCAN+rVV10 single point with independent-particle optics (7 atoms, 160 k-points, 1 k-point for the optics, 12 empty bands): 29 s on 4 vCPUs (Intel Xeon).", "Together these used 17 vCPU-minutes."]}}